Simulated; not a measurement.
{"formula": "Y5Sb3", "space_group": "P6_3/mcm", "property": "orbital make-up of the electronic states", "method": {"name": "r²SCAN+rVV10, with Löwdin's projections of the states", "program": "our DFT code", "known_error": "In our tests on 61 crystals, our DFT code and VASP agreed within 0.05 eV on a centre and 1 point on a share nine times in ten, but another choice of orbitals often changes a share by 10 to 60% of itself, and typically moves a centre by 0.1 eV, or by 0.3 for an early metal's d and 0.7 for a metal's p."}, "notes": ["Our DFT code projects the states on free atoms' orbitals, made orthogonal by Löwdin's method, and our own script averages over energy, so counts and shares are approximate.", "A shell's centre is the mean energy of the middle 80% of its filled states, over all its element's atoms, and its marks are the means around their 10% and 90% points. Its count includes its share of the bonds, so a formally empty shell has one too.", "Energies are from the Fermi level, and states are counted down to −17 eV. A shell may have gaps between its marks, so its centre is a mean and needn't be a level. Weight in a distant band can pull a mark far out, and the centre too.", "Densities of states are of both spins, and are converged to about 5%, except beside narrow peaks and in dips. Those at the Fermi level are averaged over about 0.1 eV, so beside a steep edge they take in its tail.", "The rest of the states lies in shells that aren't named, such as most elements' outer s, or in no orbital, as between the atoms. Most metals' empty p shells aren't projected on, so their neighbours' counts and shares take in part of that weight.", "The d shell of Y is wide enough to take in part of the neighbours' states, so its weight in the filled states and at the Fermi level can be too high.", "These states are calculated without spin–orbit coupling, which would split Sb 5p."], "caution": "The crystal's structure or ground state is in some doubt; see the notes after the results.", "values": {"filled_shells": {"Y 4d": {"electrons_per_atom": 2.2, "centre_eV": -1.98, "lower_mark_eV": null, "upper_mark_eV": -0.2}, "Sb 5s": {"electrons_per_atom": 1.5, "centre_eV": -10.0, "lower_mark_eV": -10.6, "upper_mark_eV": -8.6}, "Sb 5p": {"electrons_per_atom": 3.7, "centre_eV": -3.27, "lower_mark_eV": -4.7, "upper_mark_eV": -2.1}}, "states_at_the_fermi_level_per_eV_per_atom": 0.61, "mean_states_per_eV_per_atom_in_ranges_from_the_fermi_level": {"−1.5 to 0 eV": 0.5, "−0.3 to 0 eV": 0.63, "0 to 0.3 eV": 0.6, "0 to 1.5 eV": 0.76}, "shares_at_the_fermi_level_percent": {"Y 4d": 88, "Sb 5p": 4, "the rest": 7}, "states_at_the_fermi_level_per_eV_per_atom_of_its_element": {"Y 4d": 0.86, "Sb 5s": 0.006, "Sb 5p": 0.071}}, "structure": {"cell": {"a": 8.953, "c": 6.298}, "sites": [["Y", "4d", "1/3", "2/3", 0], ["Y", "6g", 0.2485, 0, 0.25], ["Sb", "6g", 0.6125, 0, 0.25]], "relaxed_in": "r²SCAN+rVV10", "starting_structure": "a calculated one from the Materials Project"}, "ground_state": {"method": "r²SCAN+rVV10", "program": "our DFT code", "energy_above_hull_meV_per_atom": 0, "magnetic_order": "ferromagnetic", "kind_of_order_is_decided_in_this_method": false}, "notes_on_the_results": {"notes": ["Part of Y 4d lies far down, among the s bands, which pull its lower mark down to −6.5 eV, so that isn't given as a value.", "Within 1.5 eV of the Fermi level the density of states, per eV and atom and averaged over about 0.1 eV, is highest (1.14) at +0.95 eV. Within 1.5 eV of the Fermi level it is lowest (0.043) at −1.40 eV.", "The remaining notes are on the crystal's structure and ground state.", "Learned potentials relaxed some other structures of this formula and put them higher, and DFT didn't calculate them, so one may still be lower.", "The magnetic order is undecided, since the lowest states are too close to rank with confidence. DFT often gives a metal weak moments that the real one lacks, so this one's may not be real."]}, "run_times": {"this_property": ["Our DFT code, r²SCAN+rVV10 single point with density of states, 2 runs (16 atoms, 891-point k-mesh for the density of states, spin-polarised): 77 s (150 k-points) and 1.8 min (441 k-points) on 16 vCPUs (AMD EPYC)."]}}